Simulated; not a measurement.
{"formula": "LaSc2Pd4Al", "space_group": "R-3m", "property": "relaxed structure and formation energy", "method": {"name": "r²SCAN", "program": "dft", "known_error": "On alloys and other crystals with few anions or none in our tests, it missed measured formation enthalpies by 0.05 eV per atom and volumes by 1.5% on average. Its competing phases and elements may have used any of our builds. Put on one zero, their energies agreed within 0.13 meV per atom in nine of ten, but about one magnetic run in fifty ended in another state."}, "notes": ["A learned potential took the relaxation's first steps, and DFT finished it. No distortion of lower symmetry was looked for, except any that an order of spins or orbitals brings, so the crystal may be unstable against one.", "The hull is built from a list of measured and predicted phases of these elements, in the same method. Most of those were relaxed by a learned potential and then loosely by DFT, which in a few left the potential's cell as it was.", "In our tests the cohesive energies of 22 transition metals missed by 0.4 eV per atom on average, and a compound carries its elements' errors in proportion.", "The states at the Fermi level are averaged over about 0.1 eV.", "A label such as Pd1 counts that element's sites, in the structure's order.", "Our list of phases has no other structure of this formula, so none was compared."], "structure": {"cell": {"a": 4.542, "c": 26.075}, "sites": [["La", "3a", 0, 0, 0], ["Sc", "6c", 0, 0, 0.2361], ["Pd", "6c", 0, 0, 0.1338], ["Pd", "6c", 0, 0, 0.4024], ["Al", "3b", 0, 0, 0.5]], "relaxed_in": "r²SCAN", "before_relaxation": {"source": "a calculated one from the Alexandria database", "space_group": "R-3m", "cell": {"a": 4.573, "c": 25.979}, "sites": [["La", "3a", 0, 0, 0], ["Sc", "6c", 0, 0, 0.2371], ["Pd", "6c", 0, 0, 0.1331], ["Pd", "6c", 0, 0, 0.4009], ["Al", "3b", 0, 0, 0.5]]}}, "values": {"formation_energy_eV_per_atom": -0.864, "energy_above_hull_meV_per_atom": 56, "cohesive_energy_eV_per_atom": 4.86, "band_gap_eV": 0.0, "states_at_fermi_level_per_eV_per_atom": 0.61, "unenhanced_sommerfeld_coefficient_mJ_per_K2_per_mol_of_atoms": 1.44, "density_g_per_cm3": 7.29, "volume_Å3_per_atom": 19.41, "magnetic_order": "none", "dimensions_of_bonding": 3, "is_polar": false, "nearest_neighbours_Å": {"Pd–Al": 2.55, "Sc–Pd": 2.67, "La–Pd": 3.18}, "neighbours": {"La": "8 Pd (6 at 3.18 and 2 at 3.49 Å) and 6 Sc at 3.65 Å", "Sc": "7 Pd (1 at 2.67, 3 at 2.72 and 3 at 2.79 Å), 3 Al at 3.19 Å and 3 La at 3.65 Å", "Pd1": "4 Sc (1 at 2.67 and 3 at 2.79 Å), 3 Al at 2.76 Å, 6 Pd (3 at 3.12 and 3 at 3.13 Å) and 1 La at 3.49 Å", "Pd2": "1 Al at 2.55 Å, 3 Sc at 2.72 Å, 3 Pd at 3.12 Å and 3 La at 3.18 Å", "Al": "8 Pd (2 at 2.55 and 6 at 2.76 Å) and 6 Sc at 3.19 Å"}, "lowest_mixture_of_other_formulas": [{"formula": "ScPd2Al", "space_group": "Fm-3m", "share_of_atoms": 0.5, "formation_energy_eV_per_atom": -0.965, "structure_is_from": "the Materials Project"}, {"formula": "LaPd", "space_group": "Cmcm", "share_of_atoms": 0.25, "formation_energy_eV_per_atom": -0.844, "structure_is_from": "the Materials Project"}, {"formula": "ScPd", "space_group": "Pm-3m", "share_of_atoms": 0.25, "formation_energy_eV_per_atom": -0.908, "structure_is_from": "the Materials Project"}], "energy_above_that_mixture_meV_per_atom": 56}, "notes_on_the_results": {"notes": ["The formation energy is relative to double hcp La, hcp Sc (ferromagnetic in r²SCAN, unlike the real metal; the moments lower that metal by about 40 meV per Sc atom), fcc Pd (ferromagnetic in r²SCAN, unlike the real metal; the moments lower that metal by about 10 meV per Pd atom) and fcc Al.", "No lower state came from starting with parallel or opposed spins."]}, "run_times": {"relaxation_and_ground_state": ["The learned potential PET-MAD, first guess at the structure, which DFT may not use (8 atoms): 13 s on 4 vCPUs (Intel Xeon).", "r²SCAN single point, 7 runs (8 atoms): from 9 s (256 k-points, light settings) to 17 s (256 k-points, spin-polarised, light settings) on 4 vCPUs (AMD EPYC), summing to 85 s.", "r²SCAN single point, 4 runs (16 atoms, 128 k-points, spin-polarised, light settings): 9 to 22 s each on 16 vCPUs (AMD EPYC), summing to 61 s.", "r²SCAN relaxation (8 atoms, 256 k-points, 6 steps): 19 s on 4 vCPUs (AMD EPYC).", "r²SCAN single point with band energies (8 atoms, 338 k-points, bands at 156 k-points): 8 s on 16 vCPUs (AMD EPYC).", "Together these used 26 vCPU-minutes."]}}